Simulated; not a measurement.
{"formula": "RbHgIrF6", "space_group": "P312", "property": "band gap", "method": {"name": "HSE06, without phonons or spin–orbit coupling, but for the values that name the coupling", "program": "dft", "known_error": "We have no test on such crystals, and in our tests on nine compounds of Pd, Pt or Ir without moments, none an oxide, fluoride or chloride, HSE06 missed the measured gap by 0.3 eV on average, either way."}, "notes": ["In our tests on eight semiconductors of Ru or Ir, HSE06's gaps were 0.3 eV wider than measured on average, and r²SCAN's were the nearer in six.", "The change that spin–orbit coupling makes to the gap is from HSE06 made self-consistent with it."], "values": {"band_gap_eV": 2.2, "gap_type": "indirect", "valence_top_at": "L", "conduction_bottom_at": "Γ", "least_direct_gap_eV": 2.29, "least_direct_gap_at": "Γ", "band_gap_with_spin_orbit_eV": 1.75, "least_direct_gap_with_spin_orbit_eV": 1.89}, "structure": {"cell": {"a": 5.971, "c": 5.59}, "sites": [["Rb", "1a", 0, 0, 0], ["Hg", "1d", "1/3", "2/3", 0.5], ["Ir", "1f", "2/3", "1/3", 0.5], ["F", "6l", 0.386, 0.0447, 0.6865]], "relaxed_in": "r²SCAN", "starting_structure": "a calculated one from the Alexandria database"}, "ground_state": {"method": "r²SCAN", "program": "dft", "energy_above_hull_meV_per_atom": 52, "band_gap_eV": 1.11, "band_gap_with_spin_orbit_eV": 0.73, "magnetic_order": "none"}, "run_times": {"this_property": ["HSE06 single point (9 atoms, 96 k-points): 19 s on 16 vCPUs (Intel Xeon).", "HSE06 single point with band energies (9 atoms, 3×3×3 k-mesh, bands at 2 k-points): 23 s on 16 vCPUs (Intel Xeon).", "HSE06+SOC single point with band energies (9 atoms, 3×3×3 k-mesh, bands at 2 k-points): 2.1 min on 16 vCPUs (Intel Xeon).", "Together these used 45 vCPU-minutes."]}}